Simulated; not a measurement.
{"formula": "RbYZnS3", "space_group": "Cmcm", "property": "effective masses", "method": {"name": "r²SCAN+rVV10 without spin–orbit coupling or phonons, as the bare bands' conductivity masses, averaged over each edge's carriers at 300 K", "program": "The DFT code and BoltzTraP2 26.3.1", "known_error": "In our tests against HSE06 with spin–orbit coupling, r²SCAN's mean masses were 8% off for the electrons of 12 semiconductors and 13% off for the holes of nine, which were mostly too light."}, "notes": ["A carrier's mass is the harmonic mean over directions.", "The distance to the next band is the least at one k-point, among the states within 0.1 eV of the edge.", "Coordinates of k are in the reciprocal axes of the conventional cell.", "The remaining notes are on the crystal's structure and ground state.", "The gap in r²SCAN+rVV10 is typically 20 to 30% too narrow, by our tests."], "values": {"electron_mass_mₑ": 0.69, "electron_masses_by_direction_mₑ": {"along a": 0.33, "along c": 1.4, "along b": 1.6}, "electron_density_of_states_mass_mₑ": 0.86, "effective_density_of_conduction_states_at_300_K_per_cm3": 2e+19, "conduction_bottom_at": "zone-boundary point k = (0, 1, 0)", "distance_to_the_next_conduction_band_eV": 0.27, "hole_mass_mₑ": 0.93, "hole_masses_by_direction_mₑ": {"along a": 0.37, "along c": 3.3, "along b": 4.3}, "hole_density_of_states_mass_mₑ": 1.5, "effective_density_of_valence_states_at_300_K_per_cm3": 4.8e+19, "valence_top_at": "Γ", "distance_to_the_next_valence_band_eV": 0.0}, "structure": {"cell": {"a": 3.975, "b": 14.489, "c": 10.507}, "sites": [["Rb", "4c", 0, 0.2591, 0.25], ["Y", "4a", 0, 0, 0], ["Zn", "4c", 0, 0.5404, 0.25], ["S", "4c", 0, 0.944, 0.25], ["S", "8f", 0, 0.3782, 0.5625]], "relaxed_in": "r²SCAN+rVV10", "starting_structure": "a calculated one, made by putting other elements into a structure from the Materials Project or the Crystallography Open Database and relaxing it with the learned potential PET-OMat"}, "ground_state": {"method": "r²SCAN+rVV10", "program": "dft", "energy_above_hull_meV_per_atom": 8, "magnetic_order": "none"}, "run_times": {"this_property": ["r²SCAN+rVV10 single point with band energies, 6 runs (12 atoms, 48 k-points): from 8 s (bands at 48 k-points) to 25 s (bands at 320 k-points) on 16 vCPUs (Intel Xeon), summing to 84 s.", "BoltzTraP2, band interpolation and Boltzmann transport (12 atoms, 7 bands, 729 irreducible k-points): 16 s on 4 vCPUs (AMD EPYC).", "Together these used 23 vCPU-minutes."]}}